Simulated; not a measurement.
{"material": "amorphous C₅₆B₃₅N₉ at 2.720 g/cm³", "nominal_atomic_percent": {"B": 35.0, "C": 56.0, "N": 9.0}, "how_its_cells_were_made": "Learned potentials (NEPs) cooled 6 melts of about 100 atoms (starting temperature 4500 to 4800 K) at 9.8 to 10 K/ps, at the stated density. Of several coolings of each, the amorphous one of lowest energy was annealed by the learned potential PET-MAD. The amorphous ones were 6 from NEP89. VASP, in r²SCAN+rVV10 without spin, then relaxed each glass's atoms at 0 K. Springs hindered gas molecules from forming while it was hot. The density is an input. So fast a quench leaves far more dangling bonds than a real film has, and the composition may really crystallise or unmix.", "cells": 6, "density": {"method": "It's an input.", "g_per_cm3": 2.72}, "pressure": {"method": "The static pressure at that density, in r²SCAN+rVV10 by our DFT code.", "known_error": "It was within 1.5 GPa of VASP's in 19 films. It depends on the quench, and isn't a prediction of a deposited film's stress.", "gpa": 5.2}, "thermal_conductivity": {"method": "Calculated by the harmonic theory of Allen and Feldman, in r²SCAN+rVV10 without spin, by our plane-wave PAW DFT code. That relaxed each cell's atoms again at its volume, to 0.003 eV/Å, and found its force constants by perturbation theory, at 500 eV and the k-point (¼, ¼, ¼). They were interpolated to 4×4×4 wavevectors, with the long-ranged forces of the Born charges. Those forces are left out in cells 1, 4, 5 and 6, where the filled and empty levels at that k-point, which may be a defect's, lie within 0.5 eV, and the levels there are smeared by 0.05 eV. A mode's diffusivity sums its couplings to the others by the heat flux, and we gave that sum's delta function a Gaussian's standard deviation of 2.5 to 2.6 meV, which is four spacings of the lower half of the modes. The modes have Bose–Einstein statistics, and the structure is frozen at every temperature. Anharmonicity, the long free paths of sound waves, any electrons' heat and a film's interfaces are left out.", "known_error": "It failed its check, and can read far too low. For 17 films of silicon nitride, silicon and carbon at room temperature, it gave a median 0.7 of the measured value, and 0.4 to 1.0 for eight in ten. It told them apart no better than one constant does. Hydrogenated silicon came out at a third of the measured value, and a bulk diamond-like carbon at under a tenth. Three carbon films read 0.8 to 1.5 at room temperature, and 0.4 to 0.9 at 100 K.", "numerical_tests": "In tests on ten networks' cells, more k-points moved the value at 300 K by 1% or less, and the Born charges' forces by up to 3%. Twice the atoms raised silicon's by 11%. VASP's force constants, with our own sum, agreed within about 1% in one cell.", "cautions": ["Some of these results are doubtful; see the notes after them."], "at_300_k_w_per_m_k": 1.96, "its_standard_error_over_the_cells": 0.03, "by_cell_at_300_k_w_per_m_k": {"1": 1.92, "2": 1.97, "3": 2.08, "4": 1.9, "5": 1.93, "6": 1.95}, "thermal_diffusivity_at_300_k_mm2_per_s": 0.855, "by_temperature_w_per_m_k": {"100 K": 0.463, "150 K": 0.878, "200 K": 1.29, "250 K": 1.65, "300 K": 1.96, "400 K": 2.4, "500 K": 2.68, "600 K": 2.86}, "notes_on_the_results": {"cautions": ["In every cell, halving or doubling the Gaussian changes the value at 100 K by 24 to 31%."]}}, "minimum_thermal_conductivity": {"method": "Cahill and Pohl's formula, for comparison, with the speeds of sound from Voigt's averages of VASP's r²SCAN+rVV10 elastic constants. For those a learned potential proposed how the ions follow a strain.", "known_error": "For 17 films, the value at 300 K was a median 0.75 of the measured one, and 0.55 to 1.5 for eight in ten. It told them apart no better than one constant does.", "longitudinal_and_transverse_speeds_km_per_s": [13.2, 7.76], "at_300_k_w_per_m_k": 1.9, "at_high_temperature_w_per_m_k": 4.3}, "thermodynamics": {"method": "Our harmonic sums over the same r²SCAN+rVV10 modes of our DFT code, at constant volume.", "known_error": "They weren't checked against measurements. They leave out anharmonicity, expansion, the glass transition and the configurational entropy.", "heat_capacity_j_per_g_k": {"100 K": 0.111, "150 K": 0.27, "200 K": 0.46, "250 K": 0.656, "300 K": 0.841, "400 K": 1.15, "500 K": 1.39, "600 K": 1.55}, "vibrational_entropy_at_300_k_j_per_k_and_mole_of_atoms": 5.64, "zero_point_energy_mev_per_atom": 148.0}, "vibrations": {"method": "Our sums over the same harmonic r²SCAN+rVV10 modes and Allen–Feldman diffusivities of our DFT code, with the cells pooled. A participation ratio is 1 where all atoms share a mode's energy equally.", "known_error": "They weren't checked against measurements. In four cells of various glasses, VASP's wavenumbers agreed within about 5 cm⁻¹ (root mean square). So small a cell describes the lowest band poorly, and overstates a localised mode's participation ratio.", "columns": ["per cent of the modes", "their mean diffusivity in mm²/s", "per cent of the conductivity at 300 K", "their mean participation ratio at Γ", "per cent of the infrared intensity at Γ, by the Born charges of cells 2 and 3"], "by_wavenumber_per_cm": {"0 to 100": [0.2, 4.956, 3.0, 0.06, 0.0], "100 to 200": [2.0, 2.234, 12.3, 0.29, 0.7], "200 to 300": [4.6, 1.255, 15.2, 0.44, 2.1], "300 to 400": [6.8, 0.989, 15.8, 0.47, 3.1], "400 to 500": [8.7, 0.86, 15.1, 0.49, 3.9], "500 to 600": [10.0, 0.798, 13.5, 0.51, 4.7], "600 to 700": [10.5, 0.726, 10.6, 0.53, 5.9], "700 to 800": [10.0, 0.613, 6.8, 0.5, 5.2], "800 to 900": [8.3, 0.517, 3.7, 0.4, 6.8], "900 to 1000": [8.0, 0.396, 2.1, 0.38, 7.4], "1000 to 1100": [8.9, 0.26, 1.2, 0.35, 14.0], "1100 to 1200": [8.1, 0.155, 0.5, 0.29, 11.3], "1200 to 1300": [6.2, 0.09, 0.2, 0.18, 16.1], "1300 to 1400": [4.3, 0.044, 0.0, 0.1, 12.0], "1400 to 1500": [2.5, 0.022, 0.0, 0.06, 5.8], "1500 to 1600": [0.7, 0.005, 0.0, 0.03, 1.1], "1600 to 1700": [0.3, 0.004, 0.0, 0.03, 0.0]}}, "run_times": ["r²SCAN+rVV10 relaxation, perturbation theory and Allen–Feldman sums in our DFT code, 4 runs (100 atoms): 279 to 311 s each on 16 vCPUs (AMD EPYC, Intel Xeon).", "r²SCAN+rVV10 relaxation, perturbation theory with a field and Allen–Feldman sums in our DFT code, 2 runs (100 atoms): 345 to 428 s each on 16 vCPUs (AMD EPYC)."]}